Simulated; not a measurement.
{"formula": "K2Se", "space_group": "Fm-3m", "property": "the gap and the moments in a hybrid functional", "method": {"name": "a hybrid functional, starting from the crystal as relaxed in r²SCAN+rVV10", "program": "dft", "settings": {"hybrid": "r2SCAN0"}, "run_in": "r²SCAN0", "as_run": ["The DFT code calculated the crystal as relaxed in r²SCAN+rVV10, with no atom moved, in r²SCAN0, which has 25% exact exchange at every range, with the rest of exchange and correlation from r²SCAN."], "in_general": "Bands and any moments are made self-consistent in the hybrid from the ground state's magnetic order, with atoms held and without spin–orbit coupling. The less a crystal screens, the more exact exchange it needs. In our tests against 125 nonmagnetic solids' measured gaps, HSE06 was mostly nearer where PBE0 gave under 5 eV, which averaged 0.5 too wide. PBE0 was nearer above. Beyond 6.5 eV both fell short. The DFT code gives the levels and the moments, and our own scripts find the band edges among them."}, "notes": ["The DFT code calculated the crystal as relaxed in r²SCAN+rVV10, with no atom moved, in r²SCAN0, which has 25% exact exchange at every range, with the rest of exchange and correlation from r²SCAN."], "structure": {"cell": {"a": 7.628}, "sites": [["K", "8c", 0.25, 0.25, 0.25], ["Se", "4a", 0, 0, 0]], "relaxed_in": "r²SCAN+rVV10", "starting_structure": "a measured one from the Crystallography Open Database"}, "values": {"band_gap_by_r²SCAN0_in_eV": 3.92}, "notes_on_the_results": {"notes": ["Band gap (r²SCAN0): 3.92 eV, indirect, from X to Γ. The least direct gap is 4.05 eV, at Γ. r²SCAN+rVV10's own gap is 2.49 eV, and its least direct gap is 2.64 eV."]}, "run_times": {"this_calculation": ["r²SCAN0 single point with band energies (3 atoms, 5×5×5 k-mesh, bands at 4 k-points): 13 s on 16 vCPUs (Intel Xeon)."]}}